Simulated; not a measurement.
{"property": "how strain changes a hop's barrier", "host": "rock-salt TaC", "formula": "TaC", "defect": "Au on a site of Ta paired with a vacancy of Ta", "symbol": "Au_Ta–v_Ta", "method": "Plane-wave PAW DFT, in a supercell of 128 sites with 4×4×4 k-points, Methfessel–Paxton smearing of 0.2 eV and the defect's own symmetry, at 0 K and without vibrations, dispersion or spin–orbit coupling. The starts are the lowest form and the highest saddle of the lowest path for long-range travel that a search with elastic bands had found in r²SCAN, without strain and with an older build. That path keeps the vacancy within 4.5 Å of the guest. PBEsol relaxed the atoms to 0.005 eV/Å without strain, and to 0.01 at each strain of the series. The saddle, to twice those forces, came from a minimum-mode search on 2×2×2 k-points that tested its curvature and order once but not its ends, and was mostly followed by relaxations across that mode and our own Newton steps along it. r²SCAN and RPBE each moved the atoms again, without strain. Each method has its own lattice and elastic constants, and its cutoff's middle is 390 eV in PBEsol, 450 eV in r²SCAN and 390 eV in RPBE. Each relaxed cell was searched for lower electronic states of that symmetry. A strained one starts from the unstrained structure and magnetic order, so another form may come lower under strain. Dipoles come from the stress less the perfect supercell's, averaged over the defect's own symmetry.", "known_error": "This kind missed its check against measurements. The main methods missed five measured migration volumes, all small and four of them in metals, by 93% of their mean size on average, and one in its sign. PBEsol came within 15% on average of ten activation volumes of diffusion in Cu, Ag, Au and Al, but those are mostly the vacancy's formation. Five interstitials' anisotropies at rest in bcc metals came within 4% on average, though four were measured only as one range. No compound or saddle's anisotropy was checked. The k-mesh suits the barrier and the migration volume, in which its error mostly cancels, but is coarse for each state's own relaxation volume and dipole. ", "definitions": "Strain and stress are positive in tension. The conventional cell's a lies along x and its b in the plane of x and y, and tensors are listed as xx, yy, zz, yz, xz and xy. The elastic dipole is minus the formation energy's slope in the strain, with the atoms' chemical potentials fixed. The relaxation volume is that energy's slope in the pressure, where 1 Å³ is 6.24 meV/GPa. It's the crystal's change of volume at a fixed number of sites. An atom's listed neighbours are only its nearest, and may leave out bonds that are over about a tenth longer. So these volumes and the series leave out the new site that a vacancy's atom may take elsewhere, which its formation volume and enthalpy would include. The barrier is the saddle's energy over the lowest form's, which needn't lie beside it, and leaves out the defect's formation. The migration dipole is the saddle's less the mean over the lowest form's orientations, and a positive migration volume means that pressure raises the barrier. Under biaxial strain the crystal is a film on the named plane with a free face, and under uniaxial stress a bar along the named direction with free sides, both by linear elasticity. Slopes are for the printed orientation under each equivalent plane or direction. The series takes at each sign the one that lowers the energy most, as if the defect could turn, and does so for the form and the saddle separately, so it gives the easiest copy of this hop, which needn't be enough for long-range travel. The barrier's slopes hold only while a strain splits the lowest form's orientations by less than kT.", "notes": ["Another form lay within 0.15 eV of the lowest, and could fall below it under strain.", "The series has no value for the saddle at a biaxial strain of +2%, since the search left this saddle."], "host_crystal": {"space_group": "Fm-3m", "a_b_c_Å": {"PBEsol": [4.439, 4.439, 4.439], "r²SCAN": [4.462, 4.462, 4.462], "RPBE": [4.495, 4.495, 4.495]}, "volume_per_atom_Å3": {"PBEsol": 10.93, "r²SCAN": 11.1, "RPBE": 11.36}, "bulk_modulus_GPa": {"PBEsol": 341, "r²SCAN": 336, "RPBE": 310}, "elastic_constants_in_PBEsol_GPa": {"C11": 774, "C12": 125, "C44": 185}}, "lowest_form": {"structure_in_PBEsol": {"point_group_within_0.04_Å": "mm2", "in_words": "One Au lies between the sites, with 2 C at 1.96 Å. A site of Ta, which in the perfect crystal has 6 neighbours at a mean 2.22 Å, is empty, with 4 C at 2.26 Å and 2 C at 2.48 Å from its middle. A site of Ta, which in the perfect crystal has 6 neighbours at a mean 2.22 Å, is empty, with 4 C at 2.25 to 2.26 Å and 2 C at 2.45 Å from its middle. The host's other largest moves are C by 0.33 Å and C by 0.33 Å.", "nearest_atoms_Å": ["Au 0.00 -0.22 0.22", "C 0.00 -1.22 -1.47", "C 0.00 1.47 1.22", "C 0.00 1.22 -3.47", "C 0.00 3.47 -1.22", "C 2.26 -1.01 1.01", "C 0.00 -3.26 1.00", "C 0.00 -1.00 3.26", "C -2.26 -1.01 1.01", "C -2.26 1.22 -1.22", "C 2.26 1.22 -1.22"]}, "Bader_charges_and_volumes_in_PBEsol": "Au +0.09 e and 16.7 Å³; the perfect host's C -1.86 e and 10.9 Å³; the perfect host's Ta +1.86 e and 10.9 Å³", "elastic_dipole_eV": {"PBEsol": [2.7, 12.5, 12.5, 4.8, 0.0, 0.0], "r²SCAN": [6.7, 14.6, 14.6, 6.0, 0.0, 0.0], "RPBE": [6.0, 13.8, 13.8, 5.5, 0.0, 0.0]}, "relaxation_volume_Å3": {"PBEsol": 4.3, "r²SCAN": 5.7, "RPBE": 5.8}}, "saddle": {"structure_in_PBEsol": {"point_group_within_0.04_Å": "m", "in_words": "One Au has 2 C at 2.12 to 2.15 Å, and lies 0.78 Å from a site of Ta, which in the perfect crystal has 6 neighbours at a mean 2.22 Å. One C lies between the sites, with 1 C at 1.31 Å, 1 Ta at 2.00 Å and 1 Au at 2.12 Å. One Ta lies between the sites, with 2 C at 2.00 to 2.01 Å. A site of C, which in the perfect crystal has 6 neighbours at a mean 2.22 Å, is empty, with 1 Au at 1.53 Å and 3 Ta at 2.40 to 2.41 Å from its middle. A site of Ta, which in the perfect crystal has 6 neighbours at a mean 2.22 Å, is empty, with 5 C at 2.17 to 2.36 Å from its middle. A site of Ta, which in the perfect crystal has 6 neighbours at a mean 2.22 Å, is empty, with 3 C at 2.14 to 2.21 Å and 2 C at 2.42 to 2.46 Å from its middle.", "nearest_atoms_Å": ["Au -1.15 1.52 0.00", "C 0.95 1.30 0.00", "Ta 0.53 -0.65 0.00", "C 1.55 2.47 0.00", "C 1.50 -2.40 0.00", "C 1.31 -0.02 -2.14", "C 1.31 -0.02 2.14", "C -3.17 2.25 0.00", "C -0.83 -2.17 -2.17", "C -0.83 -2.17 2.17", "C 3.58 0.03 0.00", "C -0.83 -4.44 0.00", "C -3.10 -2.20 0.00", "Ta -3.26 -0.09 0.00", "Ta -0.90 0.03 -2.40", "Ta -0.90 0.03 2.40"]}, "Bader_charges_and_volumes_in_PBEsol": "Au -0.26 e and 16.7 Å³; C -0.60 e and 8.1 Å³; Ta +1.60 e and 13.2 Å³", "elastic_dipole_eV": {"PBEsol": [20.3, 22.5, 9.8, 0.0, 0.0, -0.7], "r²SCAN": [23.1, 18.4, 14.3, 0.0, 0.0, -2.5], "RPBE": [22.0, 17.6, 14.0, 0.0, 0.0, -2.2]}, "relaxation_volume_Å3": {"PBEsol": 8.2, "r²SCAN": 8.9, "RPBE": 9.2}}, "hop": {"largest_moves_between_its_ends": "Ta by (-2.4, -2.1, 0.1) Å and C by (0.7, -0.5, -1.3) Å", "barrier_eV": {"PBEsol": 4.03, "r²SCAN": 4.22, "RPBE": 3.89}, "migration_dipole_eV": {"PBEsol": [11.1, 13.3, 0.6, 0.0, 0.0, -0.7], "r²SCAN": [11.1, 6.4, 2.3, 0.0, 0.0, -2.5], "RPBE": [10.8, 6.4, 2.8, 0.0, 0.0, -2.2]}, "migration_volume_Å3": {"PBEsol": 3.9, "r²SCAN": 3.2, "RPBE": 3.5}, "slopes_of_the_barrier": {"meV_per_%_of_biaxial_strain": {"(0 0 1)": {"PBEsol": -242, "r²SCAN": -167, "RPBE": -162}, "(0 1 0)": {"PBEsol": -74, "r²SCAN": -111, "RPBE": -113}, "(1 0 0)": {"PBEsol": -103, "r²SCAN": -48, "RPBE": -54}}, "meV_per_%_of_strain_under_uniaxial_stress": {"[1 0 0]": {"PBEsol": -91, "r²SCAN": -98, "RPBE": -94}, "[0 1 0]": {"PBEsol": -117, "r²SCAN": -44, "RPBE": -44}, "[0 0 1]": {"PBEsol": 28, "r²SCAN": 4, "RPBE": -2}}}, "classical_rates_with_an_assumed_prefactor_of_1e13_per_s": {"at_400_°C": {"log10_of_hops_per_s": {"PBEsol": -17.2, "r²SCAN": -18.6, "RPBE": -16.1}, "factor_at_1_GPa_of_pressure": {"PBEsol": 0.66, "r²SCAN": 0.71, "RPBE": 0.69}, "range_of_the_methods_in_decades": 2.5}}}, "agreement_of_the_methods": "Each of the defect's volumes and slopes has 3 methods. Of the 9 that aren't close to zero, they differ on the sign of 1 (the uniaxial slope for the barrier on [0 0 1]), and their range is a median 33% of the largest size. With PBEsol on 6×6×6 k-points, the migration volume is 4.0 Å³ against 3.9, which differs by 1% of the host's volume per atom. Its dipole's components change by up to 0.9 eV and its principal values by 0.9, of at most 13.5. The barrier there is 4.04 eV against 4.03, a change of 0.4%.", "series_in_PBEsol": {"hydrostatic_pressure": {"volume_change_%": [-1.5, 0.0, 1.5], "pressure_GPa": [5.29, 0.0, -4.95], "lowest_form": {"mean_distance_from_Au_to_its_2_nearest_C_Å": [1.961, 1.959, 1.958], "mean_distance_from_an_empty_site_of_Ta_to_its_neighbours_Å": [2.306, 2.327, 2.346]}, "saddle": {"mean_distance_from_Au_to_its_2_nearest_C_Å": [2.128, 2.135, 2.139], "mean_distance_from_an_empty_site_of_Ta_to_its_neighbours_less_any_that_has_left_its_site_Å": [2.244, 2.256, 2.266]}, "barrier_eV": [4.157, 4.028, 3.91]}, "biaxial_strain_on_(0 0 1)_unless_another_is_named": {"strain_%": [-2.0, -1.0, 0.0, 1.0, 2.0], "stress_GPa": [-19.39, -9.12, 0.0, 8.07, 15.18], "volume_change_per_unit_strain": 1.68, "lowest_form": {"plane": ["(0 0 1)", "(0 0 1)", null, "(1 0 0)", "(1 0 0)"], "mean_distance_from_Au_to_its_2_nearest_C_Å": [1.98, 1.966, 1.959, 1.969, 1.98], "mean_distance_from_an_empty_site_of_Ta_to_its_neighbours_Å": [2.28, 2.303, 2.327, 2.346, 2.365]}, "saddle": {"plane": ["(0 1 0)", "(0 1 0)", null, "(0 0 1)", null], "mean_distance_from_Au_to_its_2_nearest_C_Å": [2.091, 2.112, 2.135, 2.143, null], "mean_distance_from_an_empty_site_of_Ta_to_its_neighbours_less_any_that_has_left_its_site_Å": [2.204, 2.231, 2.256, 2.255, null]}, "barrier_eV": [4.252, 4.143, 4.028, 3.901, null]}, "uniaxial_stress_along_[1 0 0]_unless_another_is_named": {"strain_%": [-1.0, 0.0, 1.0], "stress_GPa": [-7.78, 0.0, 7.0], "volume_change_per_unit_strain": 0.72, "lowest_form": {"direction": ["[1 0 0]", null, "[0 1 0]"], "mean_distance_from_Au_to_its_2_nearest_C_Å": [1.968, 1.959, 1.963], "mean_distance_from_an_empty_site_of_Ta_to_its_neighbours_Å": [2.316, 2.327, 2.335]}, "saddle": {"direction": ["[0 0 1]", null, "[0 1 0]"], "mean_distance_from_Au_to_its_2_nearest_C_Å": [2.141, 2.135, 2.119], "mean_distance_from_an_empty_site_of_Ta_to_its_neighbours_less_any_that_has_left_its_site_Å": [2.246, 2.256, 2.247]}, "barrier_eV": [4.068, 4.028, 3.987]}}, "run_times": ["PBEsol relaxation and search for lower states of the perfect supercell, in the DFT code, 2 runs (128 atoms): 142 to 167 s each on 32 vCPUs (AMD EPYC, Intel Xeon).", "PBEsol relaxation and search for lower states, in the DFT code, 2 runs (127 atoms): 1,199 to 1,282 s each on 32 vCPUs (AMD EPYC, Intel Xeon).", "PBEsol relaxations and searches for lower states under strain of the perfect supercell, in the DFT code, 7 runs (128 atoms): 523 to 2,803 s each on 32 vCPUs (AMD EPYC, Intel Xeon).", "PBEsol relaxations and searches for lower states under strain, in the DFT code, 3 runs (127 atoms): 1,511 to 8,283 s each on 32 vCPUs (AMD EPYC, Intel Xeon).", "PBEsol saddle search, in the DFT code (127 atoms): 1,118 s on 32 vCPUs (AMD EPYC).", "PBEsol saddle search and search for lower states, in the DFT code, 2 runs (127 atoms): 2,553 to 5,164 s each on 32 vCPUs (Intel Xeon).", "PBEsol saddle searches and searches for lower states under strain, in the DFT code, 3 runs (127 atoms): 2,676 to 10,273 s each on 32 vCPUs (AMD EPYC, Intel Xeon).", "r²SCAN relaxation and search for lower states of the perfect supercell, in the DFT code (128 atoms): 275 s on 32 vCPUs (Intel Xeon).", "r²SCAN relaxation and search for lower states, in the DFT code (127 atoms): 984 s on 32 vCPUs (AMD EPYC).", "r²SCAN saddle search and search for lower states, in the DFT code, in which at least one calculation stopped for want of memory (127 atoms): 2,034 s on 32 vCPUs (Intel Xeon).", "r²SCAN saddle search and search for lower states, in the DFT code (127 atoms): 2,157 s on 32 vCPUs (AMD EPYC).", "RPBE relaxation and search for lower states of the perfect supercell, in the DFT code (128 atoms): 136 s on 32 vCPUs (AMD EPYC).", "RPBE relaxation and search for lower states, in the DFT code (127 atoms): 678 s on 32 vCPUs (AMD EPYC).", "RPBE saddle search and search for lower states, in the DFT code (127 atoms): 3,567 s on 32 vCPUs (AMD EPYC).", "PBEsol relaxation and search for lower states, in the DFT code, in which at least one calculation stopped for want of memory (127 atoms): 1,649 s on 32 vCPUs (Intel Xeon).", "PBEsol saddle search and search for lower states, in the DFT code, in which at least one calculation stopped for want of memory (127 atoms): 1,237 s on 32 vCPUs (AMD EPYC)."]}